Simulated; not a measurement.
{"formula": "Fe3B", "space_group": "I-4", "property": "phonon spectrum", "method": {"name": "harmonic phonons by finite displacements in r²SCAN", "program": "The DFT code for the forces and phonopy 4.13 for the interpolation, with our own scripts for the force constants and sums", "known_error": "In our tests on crystals that r²SCAN makes magnetic metals, the highest optical frequency at Γ, without any longitudinal shift, was typically 4% from the measured one and at worst 19% (12 crystals), but it gave a stable ferromagnet (hcp Co) a large imaginary mode in two programs."}, "notes": ["The force constants are from frozen waves at 4 distinct wavevectors, on a superlattice that is at least 8 Å across.", "The electrons are smeared by 0.15 eV, which weakens any anomaly that comes from the Fermi surface.", "On a superlattice under 10 Å across the displacements may be off by 5% or more, since it has few of the long waves on which they rest.", "The sums over the modes are given whether or not the crystal survives to each temperature, and leave out anharmonicity, thermal expansion, the electrons' part and the spins' part.", "The k-points can move a metal's low modes far: in our tests a denser mesh raised one by half in one metal, and made a large imaginary one real in another.", "An instability that the Fermi surface causes between the calculated wavevectors could be missed, as could a weak one to a uniform strain.", "The Debye temperature is that of a Debye spectrum with the same mean frequency, and can lie far from the usual one, which rests on the sound waves.", "The dispersion's lines are in the reciprocal axes of the conventional cell, and run from Γ up to the wave that doubles the primitive cell. A point with * is interpolated, which is least sure for the lowest branches, and can make a real mode imaginary. On a superlattice under 10 Å across, a low mode with * can be off by half or more, as one was in our test of HfVGe.", "Wavevectors q are in the reciprocal axes of the conventional cell. After ≡ comes the shortest equivalent one.", "The remaining notes are on the crystal's structure and ground state.", "A real form can lie above another if it is made at high pressure or temperature. DFT can also misrank two forms, as r²SCAN puts rutile above anatase, and hcp Co above bcc.", "r²SCAN puts the magnetic metals Cr, Fe and Co too low in energy beside many of their compounds, so one that has been made can seem unstable, most of all where that element is among its competing phases.", "r²SCAN can give a metal moments that are too large, or that the real one lacks, and can choose the wrong order."], "caution": "The crystal's structure or ground state is in some doubt; see the notes after the results.", "structure": {"cell": {"a": 8.605, "c": 4.268}, "sites": [["Fe", "8g", 0.0212, 0.1387, 0.2357], ["Fe", "8g", 0.0861, 0.6039, 1.0018], ["Fe", "8g", 0.1829, 0.715, 0.511], ["B", "8g", 0.0346, 0.2069, 0.7329]], "relaxed_in": "r²SCAN", "starting_structure": "a calculated one from the Materials Project"}, "values": {"has_imaginary_modes": false, "highest_frequency_cm-1": 552, "optical_frequencies_at_gamma_cm-1": [87, 130, 130, 161, 161, 173, 174, 194, 194, 194, 194, 202, 209, 211, 211, 227, 227, 232, 238, 244, 248, 248, 250, 261, 276, 276, 281, 283, 311, 315, 326, 329, 329, 410, 414, 414, 430, 498, 511, 511, 521, 541, 543, 543, 548], "frequencies_at_zone_boundary_cm-1": {"q = (1/2, 1/2, 0)": [67, 67, 92, 102, 124, 156, 168, 173, 176, 178, 184, 184, 189, 190, 195, 196, 200, 212, 213, 217, 231, 234, 241, 242, 252, 255, 261, 270, 273, 278, 294, 306, 313, 322, 326, 330, 410, 416, 420, 426, 502, 511, 519, 521, 538, 543, 548, 549], "q = (1/2, 0, 1/2)": [116, 125, 138, 146, 151, 154, 162, 170, 175, 176, 184, 185, 186, 192, 193, 198, 209, 212, 221, 225, 232, 238, 251, 253, 254, 265, 267, 272, 277, 282, 288, 294, 300, 308, 325, 331, 409, 410, 416, 425, 496, 507, 508, 525, 538, 541, 544, 545], "q = (0, 0, 1) ≡ (1, 0, 0)": [120, 120, 125, 139, 139, 140, 142, 148, 170, 173, 173, 184, 184, 189, 203, 207, 207, 211, 212, 212, 228, 241, 241, 241, 244, 248, 258, 258, 265, 276, 276, 301, 312, 324, 326, 334, 412, 412, 423, 426, 513, 513, 513, 522, 544, 544, 544, 552]}, "dispersion_cm-1": {"(ζ, 0, 0)": {"ζ = 0": [0, 0, 0, 87, 130, 130, 161, 161, 173, 174, 194, 194, 194, 194, 202, 209, 211, 211, 227, 227, 232, 238, 244, 248, 248, 250, 261, 276, 276, 281, 283, 311, 315, 326, 329, 329, 410, 414, 414, 430, 498, 511, 511, 521, 541, 543, 543, 548], "ζ = 1/2*": [68, 76, 94, 115, 135, 143, 146, 150, 169, 175, 181, 187, 191, 194, 195, 205, 213, 217, 220, 228, 234, 236, 239, 244, 248, 255, 257, 260, 269, 281, 288, 307, 312, 322, 327, 332, 411, 413, 420, 427, 502, 512, 515, 522, 541, 543, 546, 550], "ζ = 1": [120, 120, 125, 139, 139, 140, 142, 148, 170, 173, 173, 184, 184, 189, 203, 207, 207, 211, 212, 212, 228, 241, 241, 241, 244, 248, 258, 258, 265, 276, 276, 301, 312, 324, 326, 334, 412, 412, 423, 426, 513, 513, 513, 522, 544, 544, 544, 552]}, "(ζ, ζ, 0)": {"ζ = 0": [0, 0, 0, 87, 130, 130, 161, 161, 173, 174, 194, 194, 194, 194, 202, 209, 211, 211, 227, 227, 232, 238, 244, 248, 248, 250, 261, 276, 276, 281, 283, 311, 315, 326, 329, 329, 410, 414, 414, 430, 498, 511, 511, 521, 541, 543, 543, 548], "ζ = 1/4*": [34, 50, 85, 94, 120, 140, 151, 163, 172, 180, 182, 188, 196, 197, 202, 205, 208, 217, 220, 224, 233, 234, 243, 246, 249, 253, 258, 267, 274, 281, 292, 308, 315, 322, 328, 330, 410, 415, 417, 428, 500, 511, 514, 521, 539, 544, 546, 548], "ζ = 1/2": [67, 67, 92, 102, 124, 156, 168, 173, 176, 178, 184, 184, 189, 190, 195, 196, 200, 212, 213, 217, 231, 234, 241, 242, 252, 255, 261, 270, 273, 278, 294, 306, 313, 322, 326, 330, 410, 416, 420, 426, 502, 511, 519, 521, 538, 543, 548, 549]}, "(0, 0, ζ)": {"ζ = 0": [0, 0, 0, 87, 130, 130, 161, 161, 173, 174, 194, 194, 194, 194, 202, 209, 211, 211, 227, 227, 232, 238, 244, 248, 248, 250, 261, 276, 276, 281, 283, 311, 315, 326, 329, 329, 410, 414, 414, 430, 498, 511, 511, 521, 541, 543, 543, 548], "ζ = 1/2*": [115, 115, 139, 145, 145, 163, 167, 169, 169, 179, 188, 189, 189, 190, 198, 198, 207, 214, 214, 226, 229, 240, 242, 249, 262, 262, 272, 276, 277, 277, 293, 296, 302, 302, 321, 334, 409, 409, 416, 426, 496, 508, 508, 523, 540, 540, 544, 546], "ζ = 1": [120, 120, 125, 139, 139, 140, 142, 148, 170, 173, 173, 184, 184, 189, 203, 207, 207, 211, 212, 212, 228, 241, 241, 241, 244, 248, 258, 258, 265, 276, 276, 301, 312, 324, 326, 334, 412, 412, 423, 426, 513, 513, 513, 522, 544, 544, 544, 552]}}, "density_of_states": {"bin_width_cm-1": 40, "percent_of_modes": [0, 1, 4, 8, 17, 15, 14, 10, 4, 0, 8, 0, 6, 10]}, "mean_frequency_cm-1": 286, "mean_frequency_by_element_cm-1": {"Fe": 225, "B": 468}, "debye_temperature_of_the_mean_frequency_K": 548, "widest_gap_cm-1": 75, "branch_groups": [{"branches": 36, "range_cm-1": [0, 334], "kinetic_energy_percent": {"Fe": 97}}, {"branches": 4, "range_cm-1": [409, 430], "kinetic_energy_percent": {"B": 89, "Fe": 11}}, {"branches": 4, "range_cm-1": [495, 525], "kinetic_energy_percent": {"B": 93}}, {"branches": 4, "range_cm-1": [538, 552], "kinetic_energy_percent": {"B": 93}}], "zero_point_energy_meV_per_atom": 53.2, "vibrational_free_energy_meV_per_atom": {"50 K": 53, "100 K": 52, "200 K": 42, "298 K": 24, "600 K": -72, "1000 K": -256}, "vibrational_entropy_J_per_K_mol_atoms": {"50 K": 0.8, "100 K": 4.7, "200 K": 14.1, "298 K": 21.8, "600 K": 37.7, "1000 K": 50.1}, "isochoric_heat_capacity_J_per_K_mol_atoms": {"50 K": 2.5, "100 K": 9.3, "200 K": 17.6, "298 K": 21.0, "600 K": 23.8, "1000 K": 24.5}, "isochoric_specific_heat_at_298_K_J_per_g_K": 0.47, "mean_on_site_force_constant_N_per_m": {"Fe": 186, "B": 145}, "rms_displacement_along_one_axis_at_298_K_Å": {"Fe": 0.066, "B": 0.078}, "rms_displacement_along_one_axis_at_0_K_Å": {"Fe": 0.039, "B": 0.061}, "rms_displacement_by_axis_at_298_K_Å": {"Fe": {"c": 0.064, "perpendicular to c": 0.067}, "B": {"c": 0.077, "perpendicular to c": 0.078}}}, "ground_state": {"method": "r²SCAN", "program": "dft", "energy_above_hull_meV_per_atom": 38, "magnetic_order": "ferromagnetic"}, "notes_on_the_results": {"notes": ["The zone's boundary is listed only where a wave doubles the cell. The softest mode there has 93% of its kinetic energy on Fe, and moves the atoms mostly perpendicular to c. Fe moves furthest.", "The forces are those of its calculated ferromagnetic order at 0 K.", "The remaining notes are on the crystal's structure and ground state.", "Another structure of this formula, one from the Materials Project in space group Pnma, lies 16 meV per atom below the crystal."]}, "run_times": {"this_property": ["r²SCAN single point, 112 runs (spin-polarised): from 25 s (16 atoms, 360 k-points) to 7.7 min (32 atoms, 180 k-points) on 16 vCPUs (AMD EPYC), summing to 6.3 h.", "phonopy, phonon spectrum and thermal properties from given force constants (16 atoms): 3 s on 4 vCPUs (Intel Xeon).", "phonopy, phonon density of states from given force constants (16 atoms): 2 s on 4 vCPUs (Intel Xeon).", "phonopy, phonon dispersion from given force constants (16 atoms): 1 s on 4 vCPUs (Intel Xeon).", "Together these used 100 vCPU-hours."]}}